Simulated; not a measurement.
{"material": "NbPt₂ on AlGaN₂(000-1)", "family": "contacts to nitride semiconductors", "design": {"semiconductor": "AlGaN2", "face": "(000-1)", "contact": "NbPt2"}, "name": "NbPt₂ on AlGaN₂(000-1)", "semiconductor": "AlGaN2", "semiconductor_face": "(000-1)", "contact": "NbPt2", "contact_structure": "relaxed from COD 1523673", "contact_space_group": "Immm", "spin": "none, so any magnetic order is left out", "terminating_element": null, "segregated_element": null, "method": "Periodic cells of alternating semiconductor and contact, each with two interfaces and its own orientation of the contact, which takes the strain. The learned potential PET-MAD chose each cell's endings and arrangement. Our DFT code then relaxed all but the semiconductor's middle in r²SCAN (PAW, 480 eV). A barrier joins r²SCAN's Fermi level to the bulk's HSE06 band edges through the electrostatic potential in that middle, with spin–orbit coupling in the valence edge. It is the named face's, and the interface energy is the mean of that face's and the opposite one's. The interface energy is against the bulk semiconductor and the strained contact, whose strain energy is the learned potential's, at the chemical potentials given, which are in the middle of any range that is left free, and against the pure element for any added atoms. That with no reservoir has each cell at the potentials that favour it least, of those that the two crystals allow with the difference between the two mixed elements held as given. A relaxation has settled once its forces are under 0.12 eV/Å and the next step promises under 0.03 eV, or once they are under 0.35 eV/Å and two steps have gained under 0.03 eV.", "check_against_measurements": {"summary": "This method failed its comparison with measurements on such contacts. Against published electron barriers of 13 contacts on GaN and AlN, it was 1.16 eV off (root mean square), though studies of n-type and p-type layers differ by more than that among themselves. Within one study, the difference between two contacts was 1.00 eV off, which is worse than the 0.42 eV of predicting none. AlGaN₂, BN, most compounds and interface energies are unchecked. That comparison came before the search was made to favour stoichiometric faces, and a rerun of most of its cases was still worse than predicting none. The calculated gaps of GaN and AlN are 3.15 and 5.61 eV, against a measured 3.43 (Liu et al., MRS Proceedings) and 6.02 (Physical Review B 82, 075208, 2010). So these values are this method's, and aren't known to be a real contact's.", "properties": {}}, "notes": ["across this face the ordered alloy is a stack of pure planes, and each face is tried with only three of its four endings, so which parent compound's layer the contact meets, and a surplus of up to a plane, needn't be a preference", "on this polar face the barrier is rough, as the potential's slope in the semiconductor's middle is followed in a straight line to the face", "every interface is clean and at 0 K; the search lets the outer 3 to 4 Å of each crystal mix, which for a reactive metal can take up most or all of the contact, as that may be only 11 Å thick", "the search is short and can miss the lowest arrangement, and the barriers have no image lowering or band bending", "the k-mesh is shifted to leave out the zone's centre, so states at a band's very edge aren't sampled; a negative barrier means that the Fermi level lies in the band, and its size is rough", "VASP supplied the band edges' small steps from the k-mesh to the true extrema, and the spin–orbit shift", "the two mixed elements' chemical potentials differ as the energies of formation of AlN and GaN do, or as nearly as the contact allows", "in choosing the cells, any more or less N than a stoichiometric face has was priced at whichever end of the semiconductor's range of chemical potentials favours it least", "AlGaN₂ is an ordered crystal, which stands for the alloy with equal parts", "the search could add or remove outer atoms, so the element that meets the contact needn't be the one that usually ends this face"], "caution": "Some of these results are doubtful; see the notes after them.", "electron_barrier_eV": 2.07, "hole_barrier_eV": 2.12, "hse06_band_gap_eV": 4.18, "interface_energy_J_per_m2": 2.13, "interface_energy_with_no_reservoir_J_per_m2": 2.26, "values_are": "means over the cells", "cells_without_a_result": 0, "barrier_standard_error_eV": 0.24, "barrier_standard_error_is": "from these cells' scatter", "chemical_potentials_against_the_elements_eV": {"Al": -2.6, "Ga": -0.65, "N": -0.65, "Nb": -1.16, "Pt": -0.58}, "cells": [{"contact_face": "(110)", "contact_strains_percent": [-1.2, -2.3], "area_angstrom2": 60.0, "formula": "Al34Ga29N63Nb18Pt36", "electron_barrier_eV": 2.37, "hole_barrier_eV": 1.81, "interface_energy_J_per_m2": 1.98, "rough_electron_barrier_at_the_opposite_face_eV": 1.26, "k_mesh": [4, 4, 1], "largest_force_eV_per_angstrom": 0.128, "relaxation_settled": false, "thickest_mixed_layer_angstrom": 2.6, "contact_atoms": 54, "contact_atoms_over_3.6_angstrom_from_the_semiconductors": 33, "structure_from_the_learned_potential": {"lattice_angstrom": [[6.291, 5.448, 0.0], [-7.864, 2.724, 0.0], [-1.826, 2.771, 37.515]], "species": ["Nb", "Pt", "Pt", "Pt", "Pt", "Nb", "Pt", "Pt", "Nb", "Nb", "Ga", "Pt", "Pt", "Nb", "Pt", "Pt", "Pt", "Pt", "Al", "N", "Al", "Nb", "Al", "Al", "Al", "Al", "N", "N", "N", "N", "N", "N", "Ga", "Ga", "Ga", "Ga", "Ga", "Ga", "N", "N", "N", "Ga", "N", "N", "N", "N", "Al", "Al", "Al", "Al", "Al", "Al", "Al", "N", "N", "N", "N", "N", "N", "N", "Ga", "Ga", "Ga", "Ga", "Ga", "Ga", "Ga", "N", "N", "N", "N", "N", "N", "N", "Al", "Al", "Al", "Al", "Al", "Al", "Al", "N", "N", "N", "N", "N", "N", "N", "Ga", "Ga", "Ga", "Ga", "Ga", "Ga", "Ga", "N", "N", "N", "N", "N", "N", "N", "Al", "Al", "Al", "Al", "Al", "Al", "Al", "N", "N", "N", "N", "N", "N", "N", "Ga", "Ga", "Ga", "Ga", "Ga", "Ga", "Ga", "N", "N", "N", "N", "N", "N", "N", "Al", "Al", "Al", "Al", "Al", "Al", "Al", "N", "N", "N", "N", "N", "N", "N", "Nb", "Nb", "Pt", "Nb", "Pt", "Pt", "Pt", "Pt", "Pt", "Pt", "Nb", "Pt", "Pt", "Nb", "Pt", "Nb", "Pt", "Pt", "Nb", "Nb", "Nb", "Pt", "Pt", "Pt", "Pt", "Pt", "Pt", "Nb", "Nb", "Nb", "Pt", "Pt", "Pt", "Pt", "Pt", "Pt"], "cartesian_positions_angstrom": [[0.994, 1.921, -15.543], [3.081, 3.717, -15.402], [-4.254, 3.722, -15.411], [-1.069, 0.095, -15.386], [-1.637, 2.828, -15.35], [-3.71, 0.996, -15.398], [-6.341, 1.878, -15.406], [0.43, 4.633, -15.396], [-2.189, 5.545, -15.253], [-0.714, 1.631, -13.211], [-5.749, 3.455, -13.197], [-3.77, 5.237, -13.036], [3.6, 5.212, -13.013], [1.022, 6.025, -13.195], [1.434, 3.271, -12.976], [-1.434, 7.268, -12.844], [-3.321, 2.47, -12.826], [-1.122, 4.35, -12.697], [3.162, 5.511, -10.627], [1.527, 6.316, -10.028], [-4.685, 2.677, -10.603], [-3.094, 5.476, -10.624], [-0.06, 5.352, -10.541], [-1.577, 2.768, -10.562], [-7.832, 2.723, -10.543], [1.527, 2.74, -10.558], [-6.246, 3.633, -9.986], [-1.549, 0.935, -9.953], [3.137, 3.658, -9.91], [-3.164, 3.632, -9.848], [-0.008, 3.598, -9.83], [-1.528, 6.372, -9.796], [-6.279, 3.633, -7.977], [-1.566, 0.92, -7.963], [-0.001, 3.618, -7.895], [3.143, 3.638, -7.899], [-3.148, 3.629, -7.856], [-1.565, 6.359, -7.826], [-4.73, 2.702, -7.308], [3.144, 5.461, -7.316], [-3.154, 5.451, -7.26], [1.56, 6.339, -7.978], [0.006, 0.024, -7.292], [1.584, 2.709, -7.285], [0.015, 5.44, -7.268], [-1.578, 2.716, -7.266], [-4.726, 2.715, -5.384], [-3.149, 5.45, -5.353], [-1.572, 2.718, -5.364], [0.012, 5.444, -5.364], [0.003, 0.012, -5.378], [1.577, 2.717, -5.375], [3.147, 5.455, -5.389], [-6.288, 3.629, -4.818], [3.142, 3.638, -4.822], [-3.152, 3.628, -4.823], [-1.569, 6.359, -4.825], [-1.573, 0.903, -4.818], [0.002, 3.626, -4.818], [1.578, 6.355, -4.817], [-6.291, 3.632, -2.846], [3.145, 3.632, -2.846], [-3.145, 3.632, -2.846], [-1.573, 6.356, -2.846], [-1.573, 0.908, -2.846], [0.0, 3.632, -2.846], [1.573, 6.356, -2.846], [-4.718, 2.724, -2.178], [-3.145, 5.448, -2.178], [-1.573, 2.724, -2.178], [0.0, 5.448, -2.178], [0.0, 0.0, -2.178], [1.573, 2.724, -2.178], [3.145, 5.448, -2.178], [-4.718, 2.724, -0.286], [-3.145, 5.448, -0.286], [-1.573, 2.724, -0.286], [0.0, 5.448, -0.286], [0.0, 0.0, -0.286], [1.573, 2.724, -0.286], [3.145, 5.448, -0.286], [-6.291, 3.632, 0.286], [3.145, 3.632, 0.286], [-3.145, 3.632, 0.286], [-1.573, 6.356, 0.286], [-1.573, 0.908, 0.286], [0.0, 3.632, 0.286], [1.573, 6.356, 0.286], [-6.291, 3.632, 2.252], [3.145, 3.632, 2.252], [-3.145, 3.632, 2.252], [-1.573, 6.356, 2.252], [-1.573, 0.908, 2.252], [0.0, 3.632, 2.252], [1.573, 6.356, 2.252], [-4.718, 2.724, 2.919], [-3.145, 5.448, 2.919], [-1.573, 2.724, 2.919], [0.0, 5.448, 2.919], [0.0, 0.0, 2.919], [1.573, 2.724, 2.919], [3.145, 5.448, 2.919], [-4.721, 2.736, 4.806], [-3.144, 5.445, 4.806], [-1.568, 2.728, 4.807], [-0.003, 5.45, 4.806], [0.013, -0.003, 4.806], [1.567, 2.714, 4.806], [3.146, 5.449, 4.81], [-6.29, 3.632, 5.438], [3.136, 3.618, 5.37], [-3.146, 3.629, 5.398], [-1.576, 6.355, 5.402], [-1.555, 0.907, 5.366], [0.006, 3.635, 5.399], [1.564, 6.371, 5.37], [-1.524, 0.906, 7.3], [3.121, 3.596, 7.307], [1.548, 6.397, 7.308], [-3.148, 3.628, 7.355], [0.013, 3.643, 7.356], [-1.581, 6.355, 7.363], [-6.291, 3.632, 7.426], [3.146, 5.452, 7.837], [-1.561, 2.712, 7.992], [-3.171, 5.45, 8.017], [0.01, 5.465, 8.022], [-1.578, 8.153, 8.09], [-4.701, 2.728, 8.095], [1.563, 2.737, 8.1], [3.143, 5.461, 9.638], [-1.573, 2.664, 9.855], [-3.216, 5.498, 9.896], [0.063, 5.481, 9.906], [-4.65, 2.709, 10.012], [-1.612, 8.105, 10.009], [1.555, 2.784, 10.018], [-1.658, 0.859, 10.424], [1.679, 6.299, 10.465], [-3.038, 3.679, 10.503], [3.133, 3.767, 10.472], [-0.095, 3.685, 10.518], [-1.589, 6.231, 10.51], [-6.292, 3.617, 10.53], [-1.613, 4.516, 12.141], [3.09, 5.32, 12.257], [-1.208, 1.577, 12.582], [-6.334, 3.601, 12.576], [0.798, 3.532, 12.709], [-3.662, 2.856, 12.711], [-2.011, 7.153, 12.7], [0.69, 6.274, 12.758], [-4.325, 5.464, 12.772], [-1.498, 3.164, 14.72], [-1.024, 0.366, 14.947], [-6.28, 2.243, 15.024], [3.189, 4.109, 15.097], [0.548, 4.941, 15.026], [-3.619, 1.306, 14.99], [-4.155, 4.054, 15.044], [1.139, 2.199, 15.07], [-2.063, 5.78, 15.056], [-2.045, 4.427, 17.362], [2.665, 5.371, 17.422], [-6.767, 3.525, 17.412], [-1.583, 1.694, 17.284], [-4.736, 5.312, 17.471], [-0.007, 6.218, 17.425], [-2.652, 7.188, 17.389], [-4.198, 2.639, 17.446], [0.49, 3.544, 17.442], [-3.921, 4.082, 19.841], [0.83, 4.988, 19.784], [-0.765, 0.454, 19.743], [-3.352, 1.337, 19.827], [1.345, 2.244, 19.783], [-1.809, 5.875, 19.707], [3.464, 4.126, 19.813], [-6.004, 2.278, 19.788], [-1.286, 3.175, 19.71]]}, "structure_relaxed_in_r2scan": {"lattice_angstrom": [[6.291, 5.448, 0.0], [-7.864, 2.724, 0.0], [-1.951, 2.231, 37.631]], "species": ["Nb", "Pt", "Pt", "Pt", "Pt", "Nb", "Pt", "Pt", "Nb", "Nb", "Ga", "Pt", "Pt", "Nb", "Pt", "Pt", "Pt", "Pt", "Al", "N", "Al", "Nb", "Al", "Al", "Al", "Al", "N", "N", "N", "N", "N", "N", "Ga", "Ga", "Ga", "Ga", "Ga", "Ga", "N", "N", "N", "Ga", "N", "N", "N", "N", "Al", "Al", "Al", "Al", "Al", "Al", "Al", "N", "N", "N", "N", "N", "N", "N", "Ga", "Ga", "Ga", "Ga", "Ga", "Ga", "Ga", "N", "N", "N", "N", "N", "N", "N", "Al", "Al", "Al", "Al", "Al", "Al", "Al", "N", "N", "N", "N", "N", "N", "N", "Ga", "Ga", "Ga", "Ga", "Ga", "Ga", "Ga", "N", "N", "N", "N", "N", "N", "N", "Al", "Al", "Al", "Al", "Al", "Al", "Al", "N", "N", "N", "N", "N", "N", "N", "Ga", "Ga", "Ga", "Ga", "Ga", "Ga", "Ga", "N", "N", "N", "N", "N", "N", "N", "Al", "Al", "Al", "Al", "Al", "Al", "Al", "N", "N", "N", "N", "N", "N", "N", "Nb", "Nb", "Pt", "Nb", "Pt", "Pt", "Pt", "Pt", "Pt", "Pt", "Nb", "Pt", "Pt", "Nb", "Pt", "Nb", "Pt", "Pt", "Nb", "Nb", "Nb", "Pt", "Pt", "Pt", "Pt", "Pt", "Pt", "Nb", "Nb", "Nb", "Pt", "Pt", "Pt", "Pt", "Pt", "Pt"], "cartesian_positions_angstrom": [[0.942, 2.028, -15.652], [3.009, 3.822, -15.437], [-4.327, 3.838, -15.459], [-1.149, 0.199, -15.352], [-1.711, 2.932, -15.229], [-3.771, 1.105, -15.426], [-6.416, 1.98, -15.496], [0.351, 4.718, -15.513], [-2.245, 5.632, -15.27], [-0.743, 1.749, -13.202], [-5.777, 3.561, -13.275], [-3.831, 5.336, -13.04], [3.522, 5.292, -13.028], [0.923, 6.131, -13.274], [1.378, 3.388, -12.99], [-1.493, 7.385, -12.924], [-3.41, 2.536, -12.806], [-1.192, 4.453, -12.681], [3.141, 5.511, -10.635], [1.518, 6.314, -9.989], [-4.698, 2.67, -10.606], [-3.103, 5.447, -10.649], [-0.068, 5.347, -10.545], [-1.591, 2.771, -10.578], [-7.834, 2.723, -10.559], [1.524, 2.759, -10.582], [-6.252, 3.645, -9.987], [-1.562, 0.933, -9.952], [3.135, 3.662, -9.916], [-3.176, 3.639, -9.837], [-0.014, 3.593, -9.824], [-1.54, 6.387, -9.812], [-6.28, 3.638, -7.999], [-1.568, 0.921, -7.982], [0.0, 3.616, -7.908], [3.145, 3.639, -7.928], [-3.15, 3.633, -7.867], [-1.568, 6.36, -7.861], [-4.733, 2.704, -7.3], [3.144, 5.46, -7.309], [-3.154, 5.455, -7.251], [1.556, 6.339, -7.989], [0.007, 0.024, -7.29], [1.589, 2.711, -7.278], [0.009, 5.442, -7.261], [-1.58, 2.716, -7.259], [-4.727, 2.716, -5.39], [-3.15, 5.452, -5.359], [-1.574, 2.718, -5.37], [0.008, 5.446, -5.37], [0.003, 0.011, -5.387], [1.578, 2.718, -5.381], [3.146, 5.454, -5.396], [-6.288, 3.631, -4.81], [3.142, 3.64, -4.812], [-3.152, 3.63, -4.814], [-1.57, 6.361, -4.814], [-1.573, 0.904, -4.811], [0.002, 3.627, -4.81], [1.577, 6.356, -4.811], [-6.291, 3.632, -2.846], [3.145, 3.632, -2.846], [-3.145, 3.632, -2.846], [-1.573, 6.356, -2.846], [-1.573, 0.908, -2.846], [0.0, 3.632, -2.846], [1.573, 6.356, -2.846], [-4.718, 2.724, -2.178], [-3.145, 5.448, -2.178], [-1.573, 2.724, -2.178], [0.0, 5.448, -2.178], [0.0, 0.0, -2.178], [1.573, 2.724, -2.178], [3.145, 5.448, -2.178], [-4.718, 2.724, -0.286], [-3.145, 5.448, -0.286], [-1.573, 2.724, -0.286], [0.0, 5.448, -0.286], [0.0, 0.0, -0.286], [1.573, 2.724, -0.286], [3.145, 5.448, -0.286], [-6.291, 3.632, 0.286], [3.145, 3.632, 0.286], [-3.145, 3.632, 0.286], [-1.573, 6.356, 0.286], [-1.573, 0.908, 0.286], [0.0, 3.632, 0.286], [1.573, 6.356, 0.286], [-6.291, 3.632, 2.252], [3.145, 3.632, 2.252], [-3.145, 3.632, 2.252], [-1.573, 6.356, 2.252], [-1.573, 0.908, 2.252], [0.0, 3.632, 2.252], [1.573, 6.356, 2.252], [-4.718, 2.724, 2.919], [-3.145, 5.448, 2.919], [-1.573, 2.724, 2.919], [0.0, 5.448, 2.919], [0.0, 0.0, 2.919], [1.573, 2.724, 2.919], [3.145, 5.448, 2.919], [-4.718, 2.731, 4.816], [-3.148, 5.449, 4.816], [-1.57, 2.731, 4.82], [-0.0, 5.45, 4.817], [0.007, -0.003, 4.82], [1.573, 2.719, 4.811], [3.139, 5.451, 4.819], [-6.284, 3.636, 5.404], [3.137, 3.628, 5.374], [-3.149, 3.637, 5.388], [-1.575, 6.35, 5.389], [-1.569, 0.909, 5.353], [0.013, 3.634, 5.387], [1.564, 6.368, 5.387], [-1.555, 0.91, 7.301], [3.123, 3.618, 7.333], [1.547, 6.378, 7.36], [-3.159, 3.645, 7.361], [0.026, 3.641, 7.356], [-1.578, 6.342, 7.365], [-6.264, 3.637, 7.386], [3.146, 5.451, 7.904], [-1.564, 2.731, 7.935], [-3.178, 5.464, 8.019], [-0.005, 5.443, 8.037], [-1.562, 8.173, 7.969], [-4.7, 2.727, 8.081], [1.575, 2.722, 8.086], [3.15, 5.48, 9.758], [-1.556, 2.696, 9.8], [-3.193, 5.506, 9.931], [0.007, 5.452, 9.968], [-4.641, 2.691, 10.026], [-1.601, 8.142, 9.853], [1.558, 2.733, 10.025], [-1.578, 0.906, 10.294], [1.63, 6.293, 10.455], [-3.033, 3.68, 10.463], [3.103, 3.75, 10.552], [-0.065, 3.608, 10.507], [-1.604, 6.36, 10.396], [-6.303, 3.562, 10.534], [-1.99, 3.993, 12.344], [2.775, 4.819, 12.5], [-1.567, 1.167, 12.439], [-6.552, 3.191, 12.54], [0.535, 3.078, 12.641], [-4.053, 2.288, 12.963], [-2.186, 6.742, 12.591], [0.361, 5.792, 12.829], [-4.484, 4.977, 12.928], [-1.662, 2.677, 14.7], [-1.17, -0.053, 14.894], [-6.412, 1.806, 15.108], [3.004, 3.707, 15.119], [0.392, 4.498, 15.054], [-3.731, 0.9, 15.351], [-4.311, 3.596, 15.186], [0.98, 1.753, 14.927], [-2.268, 5.324, 14.945], [-2.046, 4.039, 17.382], [2.644, 4.94, 17.603], [-6.775, 3.133, 17.394], [-1.556, 1.294, 17.29], [-4.761, 4.938, 17.618], [-0.026, 5.826, 17.461], [-2.676, 6.77, 17.329], [-4.187, 2.255, 17.695], [0.488, 3.122, 17.396], [-4.016, 3.68, 19.993], [0.712, 4.573, 19.84], [-0.875, 0.036, 19.745], [-3.472, 0.901, 20.029], [1.212, 1.835, 19.838], [-1.937, 5.461, 19.678], [3.366, 3.68, 20.032], [-6.128, 1.867, 19.85], [-1.419, 2.743, 19.731]]}}, {"contact_face": "(110)", "contact_strains_percent": [-1.2, -2.3], "area_angstrom2": 60.0, "formula": "Al35Ga28N63Nb18Pt36", "electron_barrier_eV": 1.97, "hole_barrier_eV": 2.21, "interface_energy_J_per_m2": 2.2, "rough_electron_barrier_at_the_opposite_face_eV": 1.87, "k_mesh": [4, 4, 1], "largest_force_eV_per_angstrom": 0.079, "relaxation_settled": true, "thickest_mixed_layer_angstrom": 0.0, "contact_atoms": 54, "contact_atoms_over_3.6_angstrom_from_the_semiconductors": 36, "structure_from_the_learned_potential": {"lattice_angstrom": [[6.291, 5.448, 0.0], [-7.864, 2.724, 0.0], [0.717, 0.379, 37.443]], "species": ["Nb", "Pt", "Nb", "Pt", "Nb", "Pt", "Pt", "Pt", "Pt", "Nb", "Nb", "Pt", "Pt", "Pt", "Pt", "Pt", "Pt", "Nb", "N", "Al", "Al", "Al", "Al", "Al", "Al", "N", "N", "N", "N", "N", "N", "Al", "Ga", "Ga", "Ga", "Ga", "Ga", "Ga", "N", "N", "N", "N", "N", "N", "N", "Ga", "Al", "Al", "Al", "Al", "Al", "Al", "Al", "N", "N", "N", "N", "N", "N", "N", "Ga", "Ga", "Ga", "Ga", "Ga", "Ga", "Ga", "N", "N", "N", "N", "N", "N", "N", "Al", "Al", "Al", "Al", "Al", "Al", "Al", "N", "N", "N", "N", "N", "N", "N", "Ga", "Ga", "Ga", "Ga", "Ga", "Ga", "Ga", "N", "N", "N", "N", "N", "N", "N", "Al", "Al", "Al", "Al", "Al", "Al", "Al", "N", "N", "N", "N", "N", "N", "N", "Ga", "Ga", "Ga", "Ga", "Ga", "Ga", "Ga", "N", "N", "N", "N", "N", "N", "N", "Al", "Al", "Al", "Al", "Al", "Al", "Al", "N", "N", "N", "N", "N", "N", "N", "Nb", "Nb", "Pt", "Nb", "Pt", "Pt", "Pt", "Pt", "Pt", "Pt", "Nb", "Pt", "Pt", "Nb", "Pt", "Nb", "Pt", "Pt", "Nb", "Nb", "Nb", "Pt", "Pt", "Pt", "Pt", "Pt", "Pt", "Nb", "Nb", "Nb", "Pt", "Pt", "Pt", "Pt", "Pt", "Pt"], "cartesian_positions_angstrom": [[-1.496, 5.021, -15.405], [3.764, 3.205, -15.261], [-3.07, 0.488, -15.307], [-0.45, -0.416, -15.305], [1.666, 1.405, -15.324], [-5.674, 1.427, -15.373], [-3.606, 3.216, -15.31], [1.13, 4.101, -15.361], [-0.973, 2.314, -15.309], [5.254, 3.648, -13.083], [-4.228, 1.798, -13.104], [3.114, 1.825, -12.543], [0.004, 5.434, -13.097], [2.62, 4.532, -12.911], [-1.613, 0.92, -12.838], [1.042, -0.022, -12.887], [-2.136, 3.663, -12.91], [0.455, 2.769, -13.091], [0.046, 3.593, -10.043], [1.713, 2.696, -10.447], [-0.009, 5.441, -10.647], [-1.601, 2.705, -10.552], [3.175, 5.429, -10.568], [-3.218, 5.337, -10.44], [0.012, 0.039, -10.532], [3.182, 3.66, -9.809], [-1.619, 6.335, -10.034], [-1.568, 0.905, -9.9], [1.576, 6.403, -10.05], [-3.136, 3.583, -9.806], [-6.326, 3.643, -9.789], [-4.773, 2.845, -10.456], [3.153, 3.646, -7.869], [-1.587, 6.35, -7.984], [-1.572, 0.907, -7.93], [1.575, 6.369, -7.996], [-6.304, 3.632, -7.857], [-3.138, 3.615, -7.865], [-4.724, 2.706, -7.262], [1.566, 2.738, -7.262], [-1.542, 2.721, -7.276], [0.0, 5.446, -7.355], [-3.133, 5.446, -7.265], [3.13, 5.475, -7.28], [6.273, 5.421, -7.274], [0.012, 3.619, -7.992], [-4.72, 2.714, -5.367], [-3.136, 5.448, -5.368], [-1.559, 2.724, -5.375], [0.002, 5.447, -5.412], [-0.006, -0.011, -5.375], [1.569, 2.732, -5.367], [3.14, 5.46, -5.377], [-6.296, 3.631, -4.815], [3.149, 3.636, -4.814], [-3.144, 3.627, -4.814], [-1.564, 6.349, -4.814], [-1.573, 0.907, -4.811], [0.001, 3.641, -4.812], [1.564, 6.35, -4.812], [-6.291, 3.632, -2.846], [3.145, 3.632, -2.846], [-3.145, 3.632, -2.846], [-1.573, 6.356, -2.846], [-1.573, 0.908, -2.846], [0.0, 3.632, -2.846], [1.573, 6.356, -2.846], [-4.718, 2.724, -2.178], [-3.145, 5.448, -2.178], [-1.573, 2.724, -2.178], [0.0, 5.448, -2.178], [0.0, 0.0, -2.178], [1.573, 2.724, -2.178], [3.145, 5.448, -2.178], [-4.718, 2.724, -0.286], [-3.145, 5.448, -0.286], [-1.573, 2.724, -0.286], [0.0, 5.448, -0.286], [0.0, 0.0, -0.286], [1.573, 2.724, -0.286], [3.145, 5.448, -0.286], [-6.291, 3.632, 0.286], [3.145, 3.632, 0.286], [-3.145, 3.632, 0.286], [-1.573, 6.356, 0.286], [-1.573, 0.908, 0.286], [0.0, 3.632, 0.286], [1.573, 6.356, 0.286], [-6.291, 3.632, 2.252], [3.145, 3.632, 2.252], [-3.145, 3.632, 2.252], [-1.573, 6.356, 2.252], [-1.573, 0.908, 2.252], [0.0, 3.632, 2.252], [1.573, 6.356, 2.252], [-4.718, 2.724, 2.919], [-3.145, 5.448, 2.919], [-1.573, 2.724, 2.919], [0.0, 5.448, 2.919], [0.0, 0.0, 2.919], [1.573, 2.724, 2.919], [3.145, 5.448, 2.919], [-4.716, 2.72, 4.805], [-3.133, 5.447, 4.805], [-1.576, 2.725, 4.806], [-0.002, 5.461, 4.806], [-0.006, -0.01, 4.806], [1.574, 2.724, 4.81], [3.149, 5.451, 4.805], [-6.298, 3.616, 5.37], [3.162, 3.632, 5.369], [-3.15, 3.635, 5.398], [-1.573, 6.355, 5.437], [-1.57, 0.908, 5.398], [-0.008, 3.647, 5.365], [1.574, 6.353, 5.402], [-0.022, 3.678, 7.3], [3.191, 3.63, 7.306], [-6.313, 3.592, 7.307], [-3.159, 3.639, 7.356], [-1.567, 0.91, 7.355], [1.578, 6.35, 7.362], [-1.571, 6.357, 7.425], [1.568, 2.726, 7.835], [-1.567, 2.742, 7.995], [3.157, 5.427, 8.016], [-4.736, 2.726, 8.021], [0.019, 5.456, 8.093], [-0.012, 0.014, 8.093], [-3.15, 5.435, 8.099], [1.563, 2.717, 9.635], [-1.517, 2.756, 9.858], [3.139, 5.36, 9.893], [-4.777, 2.763, 9.904], [0.081, 5.449, 10.014], [-0.018, 0.065, 10.009], [-3.185, 5.404, 10.017], [0.089, 3.582, 10.43], [-6.295, 3.753, 10.457], [-1.666, 0.976, 10.5], [3.035, 3.552, 10.468], [-3.144, 3.523, 10.519], [1.692, 6.404, 10.514], [-1.559, 6.361, 10.533], [-3.107, 1.781, 12.135], [1.709, 2.73, 12.253], [-0.762, 3.614, 12.595], [-1.533, 6.342, 12.583], [-3.47, 4.367, 12.699], [1.093, 5.582, 12.716], [-0.649, 0.85, 12.703], [-5.787, 2.898, 12.76], [3.713, 4.419, 12.762], [-2.056, 2.589, 14.701], [0.123, 4.426, 14.965], [-0.402, 7.075, 15.037], [2.671, 3.434, 15.066], [-4.63, 3.517, 15.026], [0.625, 1.676, 14.994], [4.78, 5.339, 15.037], [-2.491, 5.343, 15.061], [2.277, 6.227, 15.094], [-3.182, 1.869, 17.377], [-1.636, 6.402, 17.411], [1.495, 2.766, 17.405], [0.908, 5.53, 17.407], [-3.788, 4.616, 17.442], [-0.639, 0.975, 17.436], [-1.141, 3.714, 17.302], [-5.845, 2.85, 17.429], [3.584, 4.645, 17.44], [-4.423, 3.274, 19.797], [-2.856, 7.807, 19.838], [0.29, 4.166, 19.767], [-0.241, 6.877, 19.752], [-4.95, 5.968, 19.774], [-1.801, 2.343, 19.754], [-2.31, 5.084, 19.76], [-7.018, 4.174, 19.793], [2.418, 6.002, 19.738]]}, "structure_relaxed_in_r2scan": {"lattice_angstrom": [[6.291, 5.448, 0.0], [-7.864, 2.724, 0.0], [0.904, 0.256, 37.436]], "species": ["Nb", "Pt", "Nb", "Pt", "Nb", "Pt", "Pt", "Pt", "Pt", "Nb", "Nb", "Pt", "Pt", "Pt", "Pt", "Pt", "Pt", "Nb", "N", "Al", "Al", "Al", "Al", "Al", "Al", "N", "N", "N", "N", "N", "N", "Al", "Ga", "Ga", "Ga", "Ga", "Ga", "Ga", "N", "N", "N", "N", "N", "N", "N", "Ga", "Al", "Al", "Al", "Al", "Al", "Al", "Al", "N", "N", "N", "N", "N", "N", "N", "Ga", "Ga", "Ga", "Ga", "Ga", "Ga", "Ga", "N", "N", "N", "N", "N", "N", "N", "Al", "Al", "Al", "Al", "Al", "Al", "Al", "N", "N", "N", "N", "N", "N", "N", "Ga", "Ga", "Ga", "Ga", "Ga", "Ga", "Ga", "N", "N", "N", "N", "N", "N", "N", "Al", "Al", "Al", "Al", "Al", "Al", "Al", "N", "N", "N", "N", "N", "N", "N", "Ga", "Ga", "Ga", "Ga", "Ga", "Ga", "Ga", "N", "N", "N", "N", "N", "N", "N", "Al", "Al", "Al", "Al", "Al", "Al", "Al", "N", "N", "N", "N", "N", "N", "N", "Nb", "Nb", "Pt", "Nb", "Pt", "Pt", "Pt", "Pt", "Pt", "Pt", "Nb", "Pt", "Pt", "Nb", "Pt", "Nb", "Pt", "Pt", "Nb", "Nb", "Nb", "Pt", "Pt", "Pt", "Pt", "Pt", "Pt", "Nb", "Nb", "Nb", "Pt", "Pt", "Pt", "Pt", "Pt", "Pt"], "cartesian_positions_angstrom": [[-1.52, 5.024, -15.404], [3.732, 3.238, -15.3], [-3.087, 0.507, -15.34], [-0.468, -0.407, -15.292], [1.651, 1.431, -15.316], [-5.69, 1.468, -15.394], [-3.632, 3.242, -15.289], [1.096, 4.142, -15.379], [-0.98, 2.341, -15.386], [5.248, 3.626, -13.088], [-4.217, 1.804, -13.13], [3.118, 1.802, -12.527], [0.021, 5.44, -13.112], [2.626, 4.503, -12.97], [-1.598, 0.906, -12.945], [1.03, -0.04, -12.927], [-2.13, 3.641, -12.917], [0.454, 2.763, -13.131], [0.041, 3.599, -10.03], [1.707, 2.696, -10.449], [-0.009, 5.446, -10.64], [-1.611, 2.717, -10.547], [3.173, 5.42, -10.585], [-3.222, 5.345, -10.429], [0.024, 0.036, -10.532], [3.177, 3.665, -9.804], [-1.614, 6.338, -10.014], [-1.569, 0.905, -9.92], [1.579, 6.401, -10.037], [-3.139, 3.587, -9.788], [-6.327, 3.644, -9.782], [-4.765, 2.845, -10.434], [3.153, 3.651, -7.878], [-1.587, 6.351, -7.99], [-1.572, 0.905, -7.956], [1.581, 6.37, -8.005], [-6.306, 3.631, -7.862], [-3.136, 3.614, -7.865], [-4.724, 2.705, -7.255], [1.567, 2.738, -7.257], [-1.537, 2.717, -7.275], [0.004, 5.445, -7.352], [-3.132, 5.448, -7.258], [3.134, 5.479, -7.275], [6.271, 5.421, -7.271], [0.014, 3.617, -8.0], [-4.721, 2.714, -5.369], [-3.137, 5.449, -5.37], [-1.557, 2.721, -5.38], [0.002, 5.447, -5.417], [-0.008, -0.011, -5.378], [1.569, 2.732, -5.37], [3.141, 5.46, -5.381], [-6.296, 3.632, -4.811], [3.15, 3.638, -4.81], [-3.141, 3.626, -4.811], [-1.563, 6.349, -4.81], [-1.572, 0.908, -4.805], [0.001, 3.642, -4.809], [1.564, 6.35, -4.809], [-6.291, 3.632, -2.846], [3.145, 3.632, -2.846], [-3.145, 3.632, -2.846], [-1.573, 6.356, -2.846], [-1.573, 0.908, -2.846], [0.0, 3.632, -2.846], [1.573, 6.356, -2.846], [-4.718, 2.724, -2.178], [-3.145, 5.448, -2.178], [-1.573, 2.724, -2.178], [0.0, 5.448, -2.178], [0.0, 0.0, -2.178], [1.573, 2.724, -2.178], [3.145, 5.448, -2.178], [-4.718, 2.724, -0.286], [-3.145, 5.448, -0.286], [-1.573, 2.724, -0.286], [0.0, 5.448, -0.286], [0.0, 0.0, -0.286], [1.573, 2.724, -0.286], [3.145, 5.448, -0.286], [-6.291, 3.632, 0.286], [3.145, 3.632, 0.286], [-3.145, 3.632, 0.286], [-1.573, 6.356, 0.286], [-1.573, 0.908, 0.286], [0.0, 3.632, 0.286], [1.573, 6.356, 0.286], [-6.291, 3.632, 2.252], [3.145, 3.632, 2.252], [-3.145, 3.632, 2.252], [-1.573, 6.356, 2.252], [-1.573, 0.908, 2.252], [0.0, 3.632, 2.252], [1.573, 6.356, 2.252], [-4.718, 2.724, 2.919], [-3.145, 5.448, 2.919], [-1.573, 2.724, 2.919], [0.0, 5.448, 2.919], [0.0, 0.0, 2.919], [1.573, 2.724, 2.919], [3.145, 5.448, 2.919], [-4.728, 2.724, 4.81], [-3.146, 5.45, 4.808], [-1.587, 2.727, 4.813], [-0.012, 5.461, 4.81], [-0.015, -0.005, 4.811], [1.563, 2.724, 4.814], [3.138, 5.451, 4.811], [-6.308, 3.622, 5.377], [3.147, 3.632, 5.369], [-3.162, 3.64, 5.391], [-1.585, 6.359, 5.422], [-1.581, 0.909, 5.392], [-0.015, 3.647, 5.361], [1.564, 6.358, 5.393], [-0.037, 3.675, 7.305], [3.159, 3.628, 7.315], [-6.329, 3.601, 7.33], [-3.181, 3.647, 7.354], [-1.591, 0.908, 7.357], [1.557, 6.36, 7.359], [-1.598, 6.366, 7.409], [1.546, 2.73, 7.867], [-1.592, 2.743, 7.959], [3.127, 5.427, 7.998], [-4.748, 2.729, 8.018], [-0.011, 5.465, 8.052], [-0.033, 0.014, 8.08], [-3.17, 5.446, 8.084], [1.524, 2.719, 9.691], [-1.57, 2.756, 9.832], [3.104, 5.375, 9.887], [-4.782, 2.759, 9.924], [0.041, 5.458, 9.971], [-0.054, 0.081, 10.016], [-3.209, 5.409, 10.017], [0.017, 3.609, 10.382], [-6.314, 3.736, 10.449], [-1.705, 0.981, 10.446], [3.016, 3.56, 10.493], [-3.157, 3.555, 10.498], [1.637, 6.389, 10.484], [-1.582, 6.372, 10.545], [-3.023, 1.764, 12.197], [1.816, 2.716, 12.373], [-0.687, 3.592, 12.508], [-1.487, 6.35, 12.585], [-3.406, 4.357, 12.728], [1.139, 5.594, 12.69], [-0.546, 0.841, 12.785], [-5.723, 2.883, 12.778], [3.767, 4.46, 12.764], [-2.018, 2.656, 14.646], [0.122, 4.473, 14.938], [-0.396, 7.129, 15.074], [2.659, 3.491, 14.986], [-4.616, 3.564, 15.039], [0.621, 1.729, 15.122], [4.81, 5.387, 15.053], [-2.484, 5.414, 15.072], [2.285, 6.302, 15.066], [-3.127, 1.85, 17.358], [-1.574, 6.381, 17.438], [1.565, 2.758, 17.395], [0.981, 5.516, 17.403], [-3.722, 4.59, 17.466], [-0.6, 0.97, 17.486], [-1.102, 3.706, 17.294], [-5.804, 2.823, 17.472], [3.627, 4.606, 17.432], [-4.307, 3.214, 19.791], [-2.741, 7.745, 19.822], [0.397, 4.109, 19.735], [-0.134, 6.817, 19.795], [-4.828, 5.912, 19.797], [-1.685, 2.294, 19.753], [-2.202, 5.013, 19.777], [-6.9, 4.108, 19.791], [2.528, 5.938, 19.728]]}}, {"contact_face": "(013)", "contact_strains_percent": [-1.2, -1.6], "area_angstrom2": 60.0, "formula": "Al34Ga29N63Nb17Pt35", "electron_barrier_eV": 2.49, "hole_barrier_eV": 1.7, "interface_energy_J_per_m2": 2.2, "rough_electron_barrier_at_the_opposite_face_eV": 1.37, "k_mesh": [4, 4, 1], "largest_force_eV_per_angstrom": 0.104, "relaxation_settled": true, "thickest_mixed_layer_angstrom": 2.5, "contact_atoms": 52, "contact_atoms_over_3.6_angstrom_from_the_semiconductors": 33, "structure_from_the_learned_potential": {"lattice_angstrom": [[6.291, 5.448, 0.0], [-7.864, 2.724, 0.0], [0.697, -0.571, 37.111]], "species": ["Nb", "Pt", "Pt", "Nb", "Pt", "Nb", "Pt", "Pt", "Pt", "Nb", "Ga", "Pt", "Pt", "Nb", "Pt", "Pt", "Pt", "Pt", "N", "Al", "Nb", "Al", "Al", "Al", "Al", "N", "N", "N", "N", "N", "N", "Al", "Ga", "Ga", "Ga", "Ga", "Ga", "N", "Ga", "N", "N", "N", "N", "N", "N", "Ga", "Al", "Al", "Al", "Al", "Al", "Al", "Al", "N", "N", "N", "N", "N", "N", "N", "Ga", "Ga", "Ga", "Ga", "Ga", "Ga", "Ga", "N", "N", "N", "N", "N", "N", "N", "Al", "Al", "Al", "Al", "Al", "Al", "Al", "N", "N", "N", "N", "N", "N", "N", "Ga", "Ga", "Ga", "Ga", "Ga", "Ga", "Ga", "N", "N", "N", "N", "N", "N", "N", "Al", "Al", "Al", "Al", "Al", "Al", "Al", "N", "N", "N", "N", "N", "N", "N", "Ga", "Ga", "Ga", "Ga", "Ga", "Ga", "Ga", "N", "N", "N", "N", "N", "N", "N", "Al", "Al", "Al", "Al", "Al", "Al", "Al", "N", "N", "N", "N", "N", "N", "N", "Pt", "Pt", "Pt", "Pt", "Pt", "Nb", "Nb", "Nb", "Pt", "Pt", "Pt", "Nb", "Pt", "Nb", "Pt", "Pt", "Pt", "Pt", "Pt", "Nb", "Nb", "Nb", "Pt", "Pt", "Pt", "Pt", "Pt", "Pt", "Nb", "Nb", "Nb", "Pt", "Pt", "Pt"], "cartesian_positions_angstrom": [[0.789, 2.582, -15.447], [-1.31, 0.759, -15.371], [-4.023, 1.661, -15.389], [0.187, 5.315, -15.354], [2.796, 4.414, -15.415], [-6.619, 2.568, -15.323], [-1.829, 3.466, -15.328], [-2.393, 6.192, -15.344], [-4.514, 4.381, -15.367], [-3.536, 3.089, -13.214], [-0.762, 2.12, -13.104], [3.313, 5.935, -13.018], [1.173, 4.091, -12.978], [3.764, 3.277, -13.248], [0.646, 6.806, -12.903], [1.868, 1.399, -12.874], [5.911, 4.927, -12.909], [-1.63, 4.797, -12.713], [3.206, 3.563, -10.04], [1.535, 2.685, -10.629], [3.152, 5.491, -10.576], [-0.063, 5.422, -10.665], [-1.522, 8.146, -10.531], [-2.98, 5.387, -10.57], [-1.572, 2.86, -10.562], [1.516, 6.384, -9.913], [-1.529, 0.988, -9.908], [0.025, 3.642, -9.915], [-1.537, 6.364, -9.846], [-6.334, 3.652, -9.85], [-3.199, 3.598, -9.933], [-4.84, 2.791, -10.574], [0.01, 3.639, -7.952], [-1.559, 6.353, -7.913], [-1.553, 0.928, -7.887], [-6.302, 3.636, -7.908], [-3.162, 3.615, -7.939], [-4.726, 2.72, -7.274], [1.551, 6.358, -7.89], [3.15, 5.44, -7.328], [-1.571, 2.74, -7.289], [-3.143, 5.434, -7.295], [1.581, 2.734, -7.29], [6.285, 5.447, -7.263], [0.003, 5.438, -7.265], [3.16, 3.609, -7.922], [-4.717, 2.725, -5.368], [-3.144, 5.444, -5.378], [-1.571, 2.73, -5.376], [0.001, 5.442, -5.366], [0.001, -0.002, -5.364], [1.574, 2.727, -5.376], [3.148, 5.445, -5.383], [-6.29, 3.634, -4.818], [3.148, 3.633, -4.826], [-3.145, 3.631, -4.818], [-1.574, 6.352, -4.817], [-1.577, 0.909, -4.826], [0.001, 3.627, -4.815], [1.577, 6.352, -4.824], [-6.291, 3.632, -2.846], [3.145, 3.632, -2.846], [-3.145, 3.632, -2.846], [-1.573, 6.356, -2.846], [-1.573, 0.908, -2.846], [0.0, 3.632, -2.846], [1.573, 6.356, -2.846], [-4.718, 2.724, -2.178], [-3.145, 5.448, -2.178], [-1.573, 2.724, -2.178], [0.0, 5.448, -2.178], [0.0, 0.0, -2.178], [1.573, 2.724, -2.178], [3.145, 5.448, -2.178], [-4.718, 2.724, -0.286], [-3.145, 5.448, -0.286], [-1.573, 2.724, -0.286], [0.0, 5.448, -0.286], [0.0, 0.0, -0.286], [1.573, 2.724, -0.286], [3.145, 5.448, -0.286], [-6.291, 3.632, 0.286], [3.145, 3.632, 0.286], [-3.145, 3.632, 0.286], [-1.573, 6.356, 0.286], [-1.573, 0.908, 0.286], [0.0, 3.632, 0.286], [1.573, 6.356, 0.286], [-6.291, 3.632, 2.252], [3.145, 3.632, 2.252], [-3.145, 3.632, 2.252], [-1.573, 6.356, 2.252], [-1.573, 0.908, 2.252], [0.0, 3.632, 2.252], [1.573, 6.356, 2.252], [-4.718, 2.724, 2.919], [-3.145, 5.448, 2.919], [-1.573, 2.724, 2.919], [0.0, 5.448, 2.919], [0.0, 0.0, 2.919], [1.573, 2.724, 2.919], [3.145, 5.448, 2.919], [-4.717, 2.722, 4.812], [-3.141, 5.45, 4.81], [-1.57, 2.724, 4.814], [0.001, 5.447, 4.806], [-0.004, -0.001, 4.814], [1.573, 2.728, 4.812], [3.147, 5.449, 4.806], [-6.294, 3.632, 5.374], [3.149, 3.636, 5.386], [-3.144, 3.634, 5.378], [-1.566, 6.351, 5.395], [-1.581, 0.906, 5.396], [0.001, 3.64, 5.396], [1.572, 6.347, 5.393], [-6.306, 3.63, 7.325], [3.15, 3.64, 7.341], [1.57, 6.33, 7.351], [-3.131, 3.636, 7.331], [-1.558, 6.355, 7.359], [-0.001, 3.656, 7.361], [-1.589, 0.907, 7.364], [-4.713, 2.712, 7.95], [1.578, 2.727, 7.982], [6.28, 5.447, 7.993], [-1.565, 2.731, 8.002], [-3.148, 5.455, 8.003], [3.128, 5.434, 8.078], [0.007, 5.466, 8.099], [-4.721, 2.739, 9.8], [1.543, 2.708, 9.852], [-3.118, 5.436, 9.885], [6.27, 5.441, 9.892], [-1.558, 2.729, 9.904], [3.151, 5.428, 9.988], [0.004, 5.48, 10.041], [-6.296, 3.603, 10.302], [-3.154, 3.616, 10.363], [-1.571, 0.912, 10.4], [0.021, 3.643, 10.432], [-1.597, 6.38, 10.48], [3.121, 3.564, 10.558], [1.614, 6.41, 10.645], [-6.311, 3.392, 12.388], [-2.568, 3.902, 12.455], [0.392, 3.308, 12.469], [-1.677, 1.211, 12.506], [-2.297, 6.718, 12.512], [3.098, 2.795, 12.488], [-4.283, 1.817, 12.501], [-1.127, 2.914, 14.711], [0.984, 4.775, 14.675], [0.433, 7.434, 14.705], [3.714, 3.889, 14.73], [-1.613, 5.564, 14.739], [1.494, 2.092, 14.725], [-0.512, 0.228, 14.77], [3.128, 6.539, 14.797], [-3.74, 3.85, 14.848], [-1.09, 7.146, 17.052], [-0.039, 1.719, 17.058], [-0.566, 4.427, 17.055], [2.041, 3.546, 17.034], [1.504, 6.235, 17.067], [-5.324, 3.516, 17.077], [-2.698, 2.606, 17.125], [-3.212, 5.344, 17.111], [4.141, 5.344, 17.13], [-4.299, 2.304, 19.389], [-4.818, 5.038, 19.365], [2.51, 5.032, 19.364], [-2.721, 6.842, 19.413], [-1.676, 1.397, 19.43], [-2.194, 4.116, 19.398], [0.399, 3.218, 19.437], [-0.123, 5.938, 19.455], [-6.937, 3.208, 19.437]]}, "structure_relaxed_in_r2scan": {"lattice_angstrom": [[6.291, 5.448, 0.0], [-7.864, 2.724, 0.0], [0.795, -0.696, 37.121]], "species": ["Nb", "Pt", "Pt", "Nb", "Pt", "Nb", "Pt", "Pt", "Pt", "Nb", "Ga", "Pt", "Pt", "Nb", "Pt", "Pt", "Pt", "Pt", "N", "Al", "Nb", "Al", "Al", "Al", "Al", "N", "N", "N", "N", "N", "N", "Al", "Ga", "Ga", "Ga", "Ga", "Ga", "N", "Ga", "N", "N", "N", "N", "N", "N", "Ga", "Al", "Al", "Al", "Al", "Al", "Al", "Al", "N", "N", "N", "N", "N", "N", "N", "Ga", "Ga", "Ga", "Ga", "Ga", "Ga", "Ga", "N", "N", "N", "N", "N", "N", "N", "Al", "Al", "Al", "Al", "Al", "Al", "Al", "N", "N", "N", "N", "N", "N", "N", "Ga", "Ga", "Ga", "Ga", "Ga", "Ga", "Ga", "N", "N", "N", "N", "N", "N", "N", "Al", "Al", "Al", "Al", "Al", "Al", "Al", "N", "N", "N", "N", "N", "N", "N", "Ga", "Ga", "Ga", "Ga", "Ga", "Ga", "Ga", "N", "N", "N", "N", "N", "N", "N", "Al", "Al", "Al", "Al", "Al", "Al", "Al", "N", "N", "N", "N", "N", "N", "N", "Pt", "Pt", "Pt", "Pt", "Pt", "Nb", "Nb", "Nb", "Pt", "Pt", "Pt", "Nb", "Pt", "Nb", "Pt", "Pt", "Pt", "Pt", "Pt", "Nb", "Nb", "Nb", "Pt", "Pt", "Pt", "Pt", "Pt", "Pt", "Nb", "Nb", "Nb", "Pt", "Pt", "Pt"], "cartesian_positions_angstrom": [[0.73, 2.727, -15.454], [-1.368, 0.888, -15.363], [-4.061, 1.782, -15.369], [0.133, 5.436, -15.366], [2.75, 4.544, -15.398], [-6.668, 2.67, -15.318], [-1.903, 3.596, -15.325], [-2.465, 6.318, -15.332], [-4.565, 4.509, -15.348], [-3.553, 3.256, -13.186], [-0.782, 2.281, -13.127], [3.306, 6.146, -12.953], [1.182, 4.304, -12.908], [3.734, 3.442, -13.211], [0.65, 7.009, -12.873], [1.77, 1.593, -12.971], [5.881, 5.041, -12.924], [-1.655, 4.933, -12.722], [3.214, 3.541, -10.005], [1.549, 2.68, -10.654], [3.155, 5.469, -10.582], [-0.049, 5.396, -10.694], [-1.507, 8.101, -10.55], [-2.985, 5.351, -10.573], [-1.56, 2.797, -10.544], [1.532, 6.341, -9.88], [-1.514, 0.937, -9.898], [0.023, 3.608, -9.911], [-1.531, 6.331, -9.839], [-6.321, 3.628, -9.868], [-3.184, 3.555, -9.933], [-4.832, 2.73, -10.582], [0.014, 3.618, -7.969], [-1.55, 6.332, -7.927], [-1.548, 0.899, -7.906], [-6.297, 3.618, -7.939], [-3.157, 3.59, -7.958], [-4.723, 2.699, -7.27], [1.555, 6.333, -7.904], [3.156, 5.416, -7.306], [-1.567, 2.714, -7.283], [-3.139, 5.411, -7.29], [1.588, 2.714, -7.285], [6.294, 5.428, -7.256], [0.008, 5.414, -7.254], [3.166, 3.586, -7.953], [-4.716, 2.712, -5.377], [-3.143, 5.431, -5.387], [-1.569, 2.716, -5.384], [0.004, 5.429, -5.37], [0.004, -0.013, -5.37], [1.578, 2.714, -5.386], [3.15, 5.43, -5.388], [-6.287, 3.623, -4.808], [3.151, 3.62, -4.815], [-3.142, 3.62, -4.811], [-1.571, 6.341, -4.809], [-1.574, 0.898, -4.815], [0.004, 3.615, -4.807], [1.58, 6.342, -4.813], [-6.291, 3.632, -2.846], [3.145, 3.632, -2.846], [-3.145, 3.632, -2.846], [-1.573, 6.356, -2.846], [-1.573, 0.908, -2.846], [0.0, 3.632, -2.846], [1.573, 6.356, -2.846], [-4.718, 2.724, -2.178], [-3.145, 5.448, -2.178], [-1.573, 2.724, -2.178], [0.0, 5.448, -2.178], [0.0, 0.0, -2.178], [1.573, 2.724, -2.178], [3.145, 5.448, -2.178], [-4.718, 2.724, -0.286], [-3.145, 5.448, -0.286], [-1.573, 2.724, -0.286], [0.0, 5.448, -0.286], [0.0, 0.0, -0.286], [1.573, 2.724, -0.286], [3.145, 5.448, -0.286], [-6.291, 3.632, 0.286], [3.145, 3.632, 0.286], [-3.145, 3.632, 0.286], [-1.573, 6.356, 0.286], [-1.573, 0.908, 0.286], [0.0, 3.632, 0.286], [1.573, 6.356, 0.286], [-6.291, 3.632, 2.252], [3.145, 3.632, 2.252], [-3.145, 3.632, 2.252], [-1.573, 6.356, 2.252], [-1.573, 0.908, 2.252], [0.0, 3.632, 2.252], [1.573, 6.356, 2.252], [-4.718, 2.724, 2.919], [-3.145, 5.448, 2.919], [-1.573, 2.724, 2.919], [0.0, 5.448, 2.919], [0.0, 0.0, 2.919], [1.573, 2.724, 2.919], [3.145, 5.448, 2.919], [-4.72, 2.726, 4.821], [-3.143, 5.453, 4.818], [-1.572, 2.727, 4.825], [-0.001, 5.451, 4.814], [-0.006, 0.002, 4.822], [1.57, 2.731, 4.819], [3.143, 5.452, 4.813], [-6.295, 3.637, 5.371], [3.146, 3.64, 5.379], [-3.147, 3.638, 5.374], [-1.568, 6.356, 5.387], [-1.583, 0.908, 5.388], [0.001, 3.644, 5.388], [1.571, 6.352, 5.388], [-6.306, 3.637, 7.334], [3.143, 3.648, 7.343], [1.566, 6.34, 7.357], [-3.137, 3.645, 7.34], [-1.561, 6.363, 7.363], [0.002, 3.664, 7.364], [-1.596, 0.909, 7.368], [-4.717, 2.719, 7.95], [1.576, 2.732, 7.98], [6.278, 5.456, 7.981], [-1.564, 2.736, 7.972], [-3.152, 5.467, 7.987], [3.122, 5.439, 8.066], [0.003, 5.473, 8.082], [-4.719, 2.76, 9.817], [1.535, 2.716, 9.868], [-3.121, 5.453, 9.883], [6.264, 5.453, 9.889], [-1.562, 2.734, 9.879], [3.142, 5.432, 9.997], [-0.009, 5.493, 10.042], [-6.3, 3.616, 10.312], [-3.142, 3.638, 10.315], [-1.583, 0.926, 10.377], [0.008, 3.652, 10.419], [-1.607, 6.396, 10.466], [3.116, 3.564, 10.56], [1.608, 6.428, 10.643], [-6.309, 3.388, 12.402], [-2.569, 3.872, 12.425], [0.377, 3.372, 12.473], [-1.672, 1.167, 12.502], [-2.265, 6.708, 12.527], [3.099, 2.776, 12.502], [-4.265, 1.788, 12.533], [-1.139, 2.881, 14.711], [0.961, 4.748, 14.716], [0.432, 7.392, 14.688], [3.694, 3.865, 14.732], [-1.619, 5.517, 14.742], [1.505, 2.099, 14.723], [-0.52, 0.237, 14.765], [3.094, 6.519, 14.804], [-3.777, 3.825, 14.833], [-1.092, 7.128, 17.061], [-0.043, 1.699, 17.076], [-0.574, 4.414, 17.078], [2.048, 3.535, 17.039], [1.505, 6.252, 17.08], [-5.312, 3.5, 17.092], [-2.681, 2.601, 17.141], [-3.198, 5.329, 17.115], [4.15, 5.329, 17.12], [-4.275, 2.304, 19.413], [-4.805, 5.03, 19.389], [2.529, 5.035, 19.384], [-2.702, 6.831, 19.431], [-1.66, 1.39, 19.437], [-2.177, 4.125, 19.411], [0.426, 3.209, 19.441], [-0.095, 5.935, 19.461], [-6.915, 3.208, 19.451]]}}, {"contact_face": "(001)", "contact_strains_percent": [-0.9, -3.0], "area_angstrom2": 42.8, "formula": "Al25Ga20N45Nb12Pt20", "electron_barrier_eV": 1.43, "hole_barrier_eV": 2.75, "interface_energy_J_per_m2": 2.14, "rough_electron_barrier_at_the_opposite_face_eV": 2.54, "k_mesh": [6, 4, 1], "largest_force_eV_per_angstrom": 0.096, "relaxation_settled": true, "thickest_mixed_layer_angstrom": 0.0, "contact_atoms": 32, "contact_atoms_over_3.6_angstrom_from_the_semiconductors": 21, "structure_from_the_learned_potential": {"lattice_angstrom": [[4.718, 2.724, 0.0], [-6.291, 5.448, 0.0], [-0.1, -1.89, 35.261]], "species": ["Nb", "Nb", "Nb", "Nb", "Pt", "Pt", "Pt", "Pt", "Al", "Al", "Al", "Al", "Al", "N", "N", "N", "N", "N", "Ga", "Ga", "Ga", "Ga", "Ga", "N", "N", "N", "N", "N", "Al", "Al", "Al", "Al", "Al", "N", "N", "N", "N", "N", "Ga", "Ga", "Ga", "Ga", "Ga", "N", "N", "N", "N", "N", "Al", "Al", "Al", "Al", "Al", "N", "N", "N", "N", "N", "Ga", "Ga", "Ga", "Ga", "Ga", "N", "N", "N", "N", "N", "Al", "Al", "Al", "Al", "Al", "N", "N", "N", "N", "N", "Ga", "Ga", "Ga", "Ga", "Ga", "N", "N", "N", "N", "N", "Al", "Al", "Al", "Al", "Al", "N", "N", "N", "N", "N", "Nb", "Nb", "Nb", "Nb", "Pt", "Pt", "Pt", "Pt", "Pt", "Pt", "Pt", "Pt", "Nb", "Nb", "Nb", "Nb", "Pt", "Pt", "Pt", "Pt", "Pt", "Pt", "Pt", "Pt"], "cartesian_positions_angstrom": [[-0.883, 6.764, -14.18], [1.075, 3.373, -14.159], [-1.268, 1.984, -14.159], [-3.241, 5.403, -14.121], [0.836, 0.983, -12.728], [-3.46, 2.97, -12.728], [-1.138, 4.368, -12.697], [3.208, 2.294, -12.699], [-1.609, 2.775, -10.542], [1.602, 2.663, -10.544], [-3.131, 5.449, -10.566], [4.693, 2.744, -10.487], [0.006, 5.414, -10.486], [3.12, 3.673, -9.927], [0.025, 3.585, -9.929], [-1.571, 6.355, -9.938], [-3.161, 3.659, -9.877], [-4.698, 6.322, -9.882], [3.136, 3.644, -7.938], [0.007, 3.616, -7.938], [-1.575, 6.353, -7.939], [-3.147, 3.642, -7.912], [-4.709, 6.347, -7.915], [-0.004, 5.439, -7.29], [4.71, 2.723, -7.291], [-1.571, 2.727, -7.278], [1.577, 2.721, -7.279], [-3.137, 5.451, -7.264], [-3.142, 5.449, -5.368], [-1.57, 2.723, -5.376], [-0.001, 5.445, -5.382], [-0.002, -0.001, -5.382], [1.574, 2.724, -5.377], [-4.72, 6.354, -4.813], [-3.146, 3.629, -4.813], [-1.57, 6.356, -4.811], [3.146, 3.63, -4.812], [0.0, 3.631, -4.812], [-4.718, 6.356, -2.846], [-3.145, 3.632, -2.846], [-1.573, 6.356, -2.846], [3.145, 3.632, -2.846], [0.0, 3.632, -2.846], [-3.145, 5.448, -2.178], [-1.573, 2.724, -2.178], [0.0, 5.448, -2.178], [0.0, 0.0, -2.178], [1.573, 2.724, -2.178], [-3.145, 5.448, -0.286], [-1.573, 2.724, -0.286], [0.0, 5.448, -0.286], [0.0, 0.0, -0.286], [1.573, 2.724, -0.286], [-4.718, 6.356, 0.286], [-3.145, 3.632, 0.286], [-1.573, 6.356, 0.286], [3.145, 3.632, 0.286], [0.0, 3.632, 0.286], [-4.718, 6.356, 2.252], [-3.145, 3.632, 2.252], [-1.573, 6.356, 2.252], [3.145, 3.632, 2.252], [0.0, 3.632, 2.252], [-3.145, 5.448, 2.919], [-1.573, 2.724, 2.919], [0.0, 5.448, 2.919], [0.0, 0.0, 2.919], [1.573, 2.724, 2.919], [-3.146, 5.45, 4.8], [-1.571, 2.722, 4.8], [0.002, 5.449, 4.806], [0.0, 0.003, 4.804], [1.575, 2.723, 4.804], [-4.718, 6.356, 5.402], [-3.138, 3.636, 5.39], [-1.577, 6.357, 5.387], [3.145, 3.632, 5.402], [-0.001, 3.628, 5.387], [-0.007, 3.625, 7.33], [-1.584, 6.356, 7.33], [-3.125, 3.646, 7.336], [3.145, 3.631, 7.356], [1.57, 0.91, 7.356], [0.012, 5.457, 7.959], [-1.571, 8.16, 8.035], [1.561, 2.734, 8.036], [-1.571, 2.717, 8.052], [-3.152, 5.455, 8.052], [0.025, 5.464, 9.802], [-1.541, 8.096, 9.905], [1.522, 2.791, 9.906], [-1.537, 2.713, 9.942], [-3.137, 5.486, 9.943], [-3.129, 3.642, 10.503], [1.538, 0.953, 10.514], [3.166, 3.58, 10.515], [-0.045, 3.713, 10.524], [-1.527, 6.279, 10.525], [-0.98, 4.879, 12.342], [1.027, 1.4, 12.505], [3.301, 2.911, 12.506], [-3.366, 3.502, 12.561], [-1.18, 2.502, 13.747], [-3.139, 5.892, 13.747], [-0.796, 7.249, 13.764], [1.166, 3.852, 13.765], [-0.978, 4.88, 15.334], [0.984, 1.476, 15.39], [3.347, 2.832, 15.39], [-3.334, 3.518, 15.419], [-3.141, 5.899, 16.798], [1.181, 3.856, 16.799], [-0.784, 7.259, 16.799], [-1.175, 2.495, 16.798], [-3.337, 3.516, 18.227], [0.987, 1.472, 18.219], [-0.98, 4.876, 18.2], [3.346, 2.834, 18.219], [-3.142, 5.897, 19.694], [1.181, 3.861, 19.688], [-0.779, 7.257, 19.688], [-1.178, 2.494, 19.694]]}, "structure_relaxed_in_r2scan": {"lattice_angstrom": [[4.718, 2.724, 0.0], [-6.291, 5.448, 0.0], [-0.109, -1.89, 35.252]], "species": ["Nb", "Nb", "Nb", "Nb", "Pt", "Pt", "Pt", "Pt", "Al", "Al", "Al", "Al", "Al", "N", "N", "N", "N", "N", "Ga", "Ga", "Ga", "Ga", "Ga", "N", "N", "N", "N", "N", "Al", "Al", "Al", "Al", "Al", "N", "N", "N", "N", "N", "Ga", "Ga", "Ga", "Ga", "Ga", "N", "N", "N", "N", "N", "Al", "Al", "Al", "Al", "Al", "N", "N", "N", "N", "N", "Ga", "Ga", "Ga", "Ga", "Ga", "N", "N", "N", "N", "N", "Al", "Al", "Al", "Al", "Al", "N", "N", "N", "N", "N", "Ga", "Ga", "Ga", "Ga", "Ga", "N", "N", "N", "N", "N", "Al", "Al", "Al", "Al", "Al", "N", "N", "N", "N", "N", "Nb", "Nb", "Nb", "Nb", "Pt", "Pt", "Pt", "Pt", "Pt", "Pt", "Pt", "Pt", "Nb", "Nb", "Nb", "Nb", "Pt", "Pt", "Pt", "Pt", "Pt", "Pt", "Pt", "Pt"], "cartesian_positions_angstrom": [[-0.903, 6.75, -14.145], [1.038, 3.392, -14.148], [-1.27, 1.94, -14.148], [-3.258, 5.391, -14.146], [0.827, 0.973, -12.74], [-3.473, 2.965, -12.742], [-1.159, 4.356, -12.722], [3.187, 2.28, -12.724], [-1.596, 2.78, -10.542], [1.61, 2.676, -10.542], [-3.123, 5.46, -10.556], [4.685, 2.742, -10.512], [-0.001, 5.411, -10.512], [3.127, 3.682, -9.91], [0.034, 3.591, -9.911], [-1.563, 6.362, -9.922], [-3.162, 3.663, -9.881], [-4.698, 6.325, -9.882], [3.139, 3.646, -7.952], [0.01, 3.619, -7.952], [-1.571, 6.357, -7.956], [-3.148, 3.642, -7.932], [-4.711, 6.348, -7.933], [-0.002, 5.442, -7.278], [4.712, 2.726, -7.278], [-1.572, 2.731, -7.269], [1.58, 2.721, -7.269], [-3.137, 5.453, -7.26], [-3.142, 5.45, -5.378], [-1.572, 2.726, -5.383], [-0.001, 5.446, -5.388], [-0.002, 0.0, -5.388], [1.574, 2.724, -5.383], [-4.719, 6.356, -4.8], [-3.146, 3.632, -4.8], [-1.57, 6.358, -4.798], [3.146, 3.633, -4.799], [0.001, 3.632, -4.799], [-4.718, 6.356, -2.846], [-3.145, 3.632, -2.846], [-1.573, 6.356, -2.846], [3.145, 3.632, -2.846], [0.0, 3.632, -2.846], [-3.145, 5.448, -2.178], [-1.573, 2.724, -2.178], [0.0, 5.448, -2.178], [0.0, 0.0, -2.178], [1.573, 2.724, -2.178], [-3.145, 5.448, -0.286], [-1.573, 2.724, -0.286], [0.0, 5.448, -0.286], [0.0, 0.0, -0.286], [1.573, 2.724, -0.286], [-4.718, 6.356, 0.286], [-3.145, 3.632, 0.286], [-1.573, 6.356, 0.286], [3.145, 3.632, 0.286], [0.0, 3.632, 0.286], [-4.718, 6.356, 2.252], [-3.145, 3.632, 2.252], [-1.573, 6.356, 2.252], [3.145, 3.632, 2.252], [0.0, 3.632, 2.252], [-3.145, 5.448, 2.919], [-1.573, 2.724, 2.919], [0.0, 5.448, 2.919], [0.0, 0.0, 2.919], [1.573, 2.724, 2.919], [-3.141, 5.452, 4.806], [-1.567, 2.725, 4.806], [0.006, 5.451, 4.814], [0.004, 0.004, 4.812], [1.578, 2.726, 4.811], [-4.713, 6.359, 5.395], [-3.132, 3.639, 5.385], [-1.571, 6.359, 5.385], [3.151, 3.635, 5.395], [0.004, 3.631, 5.385], [0.002, 3.63, 7.342], [-1.573, 6.358, 7.342], [-3.114, 3.65, 7.343], [3.156, 3.637, 7.358], [1.583, 0.915, 7.358], [0.026, 5.462, 7.949], [-1.559, 8.166, 8.014], [1.575, 2.738, 8.016], [-1.562, 2.72, 8.042], [-3.144, 5.459, 8.04], [0.039, 5.47, 9.809], [-1.528, 8.099, 9.899], [1.535, 2.802, 9.901], [-1.528, 2.706, 9.958], [-3.136, 5.492, 9.956], [-3.114, 3.649, 10.5], [1.538, 0.975, 10.499], [3.188, 3.566, 10.5], [-0.033, 3.717, 10.482], [-1.516, 6.284, 10.478], [-1.015, 4.86, 12.327], [0.986, 1.404, 12.488], [3.286, 2.868, 12.503], [-3.407, 3.48, 12.563], [-1.212, 2.48, 13.753], [-3.171, 5.876, 13.757], [-0.821, 7.234, 13.779], [1.136, 3.842, 13.777], [-1.014, 4.859, 15.325], [0.953, 1.458, 15.356], [3.313, 2.817, 15.361], [-3.366, 3.501, 15.376], [-3.176, 5.887, 16.792], [1.154, 3.843, 16.803], [-0.81, 7.241, 16.802], [-1.207, 2.476, 16.792], [-3.362, 3.505, 18.206], [0.957, 1.462, 18.199], [-1.007, 4.862, 18.18], [3.32, 2.817, 18.199], [-3.176, 5.881, 19.667], [1.158, 3.846, 19.661], [-0.808, 7.245, 19.659], [-1.209, 2.479, 19.665]]}}], "notes_on_the_results": {"notes": ["the relaxation of cell 1 stopped before it had settled, so those values aren't a fully relaxed interface's", "in 2 of its 4 cells the two crystals have mixed, so the interface isn't abrupt: the barrier there is that of the mixed layer found, and not of the contact's own crystal and face, and the interface energy includes the heat of that reaction, as far as this thin cell and short search let it go", "the search could add or remove atoms at the chemical potentials given, as if from a reservoir, and the interface energy includes what that gained; had the two crystals been their only source, with pure elements left over or the alloy's proportions shifted, the same cells would give 2.26 J/m², or less if those elements reacted in turn"]}, "run_times": ["structure search with the learned potential PET-MAD, 8 runs (122 to 180 atoms): 669 to 951 s each on 16 vCPUs (AMD EPYC).", "r²SCAN relaxation in our DFT code, 4 runs (122 to 180 atoms): 277 to 963 s each on 16 vCPUs (AMD EPYC).", "r²SCAN single point in our DFT code (180 atoms): 1,975 s on 16 vCPUs (Intel Xeon).", "r²SCAN single point in our DFT code, 3 runs (122 to 180 atoms): 156 to 215 s each on 16 vCPUs (AMD EPYC)."]}